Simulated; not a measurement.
{"formula": "Dy7C2OI12", "space_group": "P-1", "property": "orbital make-up of the electronic states", "method": {"name": "r²SCAN+rVV10, with Löwdin's projections of the states", "program": "our DFT code", "known_error": "In our tests on 61 crystals, our DFT code and VASP agreed within 0.05 eV on a centre and 1 point on a share nine times in ten, but another choice of orbitals often changes a share by 10 to 60% of itself, and typically moves a centre by 0.1 eV, or by 0.3 for an early metal's d and 0.7 for a metal's p."}, "notes": ["Our DFT code projects the states on free atoms' orbitals, made orthogonal by Löwdin's method, and our own script averages over energy, so counts and shares are approximate.", "A shell's centre is the mean energy of the middle 80% of its filled states, over all its element's atoms, and its marks are the means around their 10% and 90% points. Its count includes its share of the bonds, so a formally empty shell has one too.", "What a shell has below the lowest energy that is counted, as in the 2s bands of N, O and F, is left out, so its count can be short.", "Energies are from the valence-band top, and states are counted down to −12 eV. A shell may have gaps between its marks, so its centre is a mean and needn't be a level. Weight in a distant band can pull a mark far out, and the centre too.", "The shares of the highest filled and the lowest empty state are means over any states that are degenerate with them. Those within 0.3 eV can differ, since a flatter band nearby can outweigh that state.", "The rest of the states lies in shells that aren't named, such as most elements' outer s, or in no orbital, as between the atoms. Most metals' empty p shells aren't projected on, so their neighbours' counts and shares take in part of that weight.", "The d shell of Dy is wide enough to take in part of the neighbours' states, so its weight in the filled states can be too high.", "These states are calculated without spin–orbit coupling, which would split I 5p.", "The remaining notes are on the crystal's structure and ground state.", "Dy is calculated as trivalent, with its 4f electrons held in the core, so their moment and levels are left out. Its PAW file is pslibrary's, regenerated with an added f projector that was set by agreement with VASP.", "Dy is really divalent in salts such as its diiodide, but is held trivalent here. So this crystal may really lie above a mixture that holds Dy²⁺.", "The ground state's values with spin–orbit coupling are our DFT code's without it, plus the changes that VASP finds in r²SCAN, since our DFT code can't add it with our PAW files that hold 4f electrons in the core.", "r²SCAN+rVV10 can choose the wrong magnetic order, or give one to a crystal that really has none."], "caution": "The crystal's structure or ground state is in some doubt; see the notes after the results.", "structure": {"cell": {"a": 9.707, "b": 10.304, "c": 16.696, "alpha": 101.37, "beta": 92.86, "gamma": 112.78}, "sites": [["Dy", "2i", 0.0248, 0.4378, 0.1864], ["Dy", "2i", 0.0487, 0.2498, 0.689], ["Dy", "2i", 0.145, 0.4483, 0.9799], ["Dy", "2i", 0.1648, 0.5464, 0.3885], ["Dy", "2i", 0.2234, 0.7633, 0.1569], ["Dy", "2i", 0.3712, 0.888, 0.3589], ["Dy", "2i", 0.4404, 0.5708, 0.2372], ["C", "2i", 0.1355, 0.6807, 0.2826], ["C", "2i", 0.2567, 0.6392, 0.2646], ["O", "2i", 0.0576, 0.5476, 0.0813], ["I", "2i", 0.0466, 0.1433, 0.8521], ["I", "2i", 0.0641, 0.7542, 0.6978], ["I", "2i", 0.1112, 0.3976, 0.5488], ["I", "2i", 0.16, 0.0333, 0.413], ["I", "2i", 0.1925, 0.8087, 0.9709], ["I", "2i", 0.2301, 0.2904, 0.1083], ["I", "2i", 0.2877, 0.5324, 0.8155], ["I", "2i", 0.3211, 0.148, 0.663], ["I", "2i", 0.3767, 0.8024, 0.5223], ["I", "2i", 0.411, 0.4276, 0.3754], ["I", "2i", 0.4529, 0.063, 0.2279], ["I", "2i", 0.4705, 0.6789, 0.0727]], "relaxed_in": "r²SCAN+rVV10", "starting_structure": "a calculated one from the Materials Project"}, "values": {"filled_shells": {"Dy 5d": {"electrons_per_atom": 1.7, "centre_eV": -3.73, "lower_mark_eV": -6.5, "upper_mark_eV": -0.9}, "C 2p": {"electrons_per_atom": 3.0, "centre_eV": -4.07, "lower_mark_eV": -6.5, "upper_mark_eV": -1.4}, "O 2p": {"electrons_per_atom": 4.8, "centre_eV": -6.5, "lower_mark_eV": -7.1, "upper_mark_eV": -4.6}, "I 5p": {"electrons_per_atom": 5.3, "centre_eV": -3.9, "lower_mark_eV": -5.2, "upper_mark_eV": -2.7}}, "shares_within_0.3_eV_of_the_valence_band_top_percent": {"Dy 5d": 91, "I 5p": 5, "the rest": 3}, "shares_within_0.3_eV_of_the_conduction_band_bottom_percent": {"Dy 5d": 92, "I 5p": 4, "the rest": 4}, "shares_of_the_highest_filled_state_percent": {"Dy 5d": 90, "I 5p": 6, "the rest": 3}, "shares_of_the_lowest_empty_state_percent": {"Dy 5d": 93, "I 5p": 2, "O 2p": 1, "the rest": 4}, "other_spins_edge_below_the_valence_band_top_eV": 1.27, "other_spins_edge_above_the_conduction_band_bottom_eV": 0.5, "top_and_bottom_have_opposite_spins": true}, "ground_state": {"method": "r²SCAN+rVV10", "program": "our DFT code", "energy_above_hull_meV_per_atom": 8, "magnetic_order_without_4f_moments": "ferromagnetic", "kind_of_order_is_decided_in_this_method": false}, "notes_on_the_results": {"notes": ["The remaining notes are on the crystal's structure and ground state.", "The magnetic order is undecided, since a rougher run with opposed spins, which are slight within the atomic spheres, ended near or below parallel spins and wasn't followed up.", "The ground state's band edges weren't searched for again with spin–orbit coupling, so its gap with that may be too wide.", "In r²SCAN+rVV10, a gap as narrow as this crystal's is often half the real one, or less."]}, "run_times": {"this_property": ["Our DFT code, r²SCAN+rVV10 single point with density of states (44 atoms, 48 k-points, 168-point k-mesh for the density of states, spin-polarised): 59 min on 16 vCPUs (Intel Xeon)."]}}